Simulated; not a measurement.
{"formula": "Tl3SeF", "space_group": "P2_1/m", "property": "electric field gradients and quadrupole couplings", "method": {"name": "r²SCAN+rVV10", "program": "dft", "known_error": "In our tests on 74 crystals, 83 quadrupole couplings of various elements lay typically 10% from the measured ones, and within 25% four times in five, though small ones can be far off."}, "notes": ["The gradients are for atoms at rest. Vzz is the tensor's principal value of largest size. A site's number counts its element's sites in the structure's order.", "Spin–orbit coupling is left out, which can move the gradients at and beside Tl. In our tests it moved some heavy elements' by next to nothing, and Bi's in Bi₂Se₃ by over half.", "We haven't compared a gradient at Tl1, Tl2 and Tl3 with measurement, so the known error doesn't cover it.", "The remaining notes are on the crystal's structure and ground state.", "With spin–orbit coupling a gap in r²SCAN+rVV10 is usually too narrow, so it needn't be nearer the real one than the gap without."], "caution": "Some of these results are doubtful; see the notes after them.", "structure": {"cell": {"a": 7.741, "b": 4.213, "c": 8.44, "beta": 96.03}, "sites": [["Tl", "2e", 0.0295, 0.25, 0.2078], ["Tl", "2e", 0.6131, 0.25, 0.8448], ["Tl", "2e", 0.714, 0.25, 0.4587], ["Se", "2e", 0.2357, 0.25, 0.8977], ["F", "2e", 0.4049, 0.25, 0.4051]], "relaxed_in": "r²SCAN+rVV10", "starting_structure": "a calculated one from the Alexandria database"}, "values": {"sites": {"Tl1": {"Vzz_1e21_V_per_m2": 8.12, "asymmetry": 0.81}, "Tl2": {"Vzz_1e21_V_per_m2": -9.22, "asymmetry": 0.63}, "Tl3": {"Vzz_1e21_V_per_m2": -17.3, "asymmetry": 0.15}, "Se": {"Vzz_1e21_V_per_m2": 7.67, "asymmetry": 0.22}, "F": {"Vzz_1e21_V_per_m2": 2.09, "asymmetry": 0.78, "Vzz_axis": "at 17° to its shortest bond (to Tl)"}}}, "ground_state": {"method": "r²SCAN+rVV10", "program": "dft", "energy_above_hull_meV_per_atom": 52, "magnetic_order": "none"}, "notes_on_the_results": {"notes": ["By Löwdin's projections, F's p orbital along the axis of Vzz holds 1.84 electrons, and the two across it 1.88 each on average. These counts move charge from anions to cations, so they compare only between sites with like neighbours, and to about 0.03 electron. In our tests an imbalance of under 0.2 electron followed the gradient poorly.", "Where the asymmetry is near 1, Vzz's sign and axis say little.", "The remaining notes are on the crystal's structure and ground state.", "The crystal's strongest bonds, judged by their lengths, formed layers before its relaxation, and now form a three-dimensional network.", "In r²SCAN+rVV10, a gap as narrow as this crystal's is often half the real one, or less."]}, "run_times": {"this_property": ["r²SCAN+rVV10 single point with electric field gradients (10 atoms, 144 k-points): 14 s on 16 vCPUs (Intel Xeon).", "r²SCAN+rVV10 single point (10 atoms, 144 k-points): 11 s on 16 vCPUs (Intel Xeon).", "Together these used 6.7 vCPU-minutes."]}}